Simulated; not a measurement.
{"formula": "CaMg3In2", "space_group": "C2/m", "property": "optical response and colour of a metal", "method": {"name": "r²SCAN", "program": "dft", "known_error": "In our tests on 21 metals, its reflectance near 633 nm missed the measured one by 4 percentage points in the median, but by 19 to 28 in copper, TiN and AuAl₂, and in an earlier test by 38 in VN."}, "notes": ["The spectrum is that of independent particles, without local fields or spin–orbit coupling. The free electrons' damping isn't calculated, but taken as 0.1 eV. The transitions between bands are smeared by 0.1 eV, and their lifetimes, which would smooth peaks and dips, are left out.", "A reflectance is a flat surface's at normal incidence, and the colour is that of its mirror reflection in daylight. They and ε are means over polarisations. The film is free-standing and has that mean ε, and the sunlight is AM1.5G. The sphere is far smaller than the wavelength, and a value for a range is a mean over photon energy.", "The lowest plasmon is taken as the first energy at which ε₁ rises through zero with an ε₂ under 2, or under 5 if that zero is sharp. The strongest peak of energy loss can lie far higher. Over 8 eV ε₁ often grazes zero, so the plasmon can be many eV wide, and another zero could have counted. Its energy hasn't been tested against measurement."], "values": {"unscreened_plasma_energy_of_free_electrons_eV": 3.99, "least_unscreened_plasma_energy_over_polarisations_eV": 3.06, "polarisation_of_plasmon_and_onset": "in the direction in which the crystal conducts best", "lowest_plasmon_eV": 11.24, "interband_onset_eV": null, "reflectance_percent": {"450 nm": 71, "550 nm": 70, "633 nm": 70, "650 nm": 69}, "permittivity_at_633_nm": {"ε1": -15, "ε2": 28}, "interband_ε2": {"0.5 eV": 64, "0.75 eV": 52, "1 eV": 49, "1.25 eV": 43, "1.5 eV": 39, "2 eV": 26, "3 eV": 10, "5 eV": 2.5}, "plasmonic_quality_−ε1/ε2_at_633_nm": 0.53, "colour_CIELAB": {"L*": 87, "a*": 0, "b*": -1, "C*": 1}, "sunlight_absorbed_by_an_opaque_piece_percent": 30, "daylight_through_a_10_nm_film_percent": 18, "width_of_hyperbolic_range_eV": 0.0, "absorption_of_a_small_sphere_in_water_um2_per_um3": {"400 to 700 nm": 12, "700 to 1350 nm": 3.4}, "mean_interband_ε2_from_800_to_2500_nm": 49}, "structure": {"cell": {"a": 17.447, "b": 4.753, "c": 7.754, "beta": 110.15}, "sites": [["Ca", "4i", 0.1166, 0, 0.1772], ["Mg", "4i", 0.072, 0, 0.697], ["Mg", "4i", 0.3048, 0, 0.0871], ["Mg", "4i", 0.372, 0, 0.5024], ["In", "4i", 0.2371, 0, 0.672], ["In", "4i", 0.4815, 0, 0.169]], "relaxed_in": "r²SCAN", "starting_structure": "a calculated one from the Alexandria database"}, "ground_state": {"method": "r²SCAN", "program": "dft", "energy_above_hull_meV_per_atom": 31, "magnetic_order": "none"}, "notes_on_the_results": {"notes": ["The free electrons' plasma energy is 3.99 eV (4.4 along b, 4.4 at 24° from c and 3.1 at 44° from a). The plasmon is given for light polarised in the direction in which the crystal conducts best. That polarisation's ε₁ first rises through zero at 1.04 eV, but with an ε₂ of 32 that is too damped to count as a plasmon. The lowest zero that is sharp, or has little loss, is the plasmon at 11.24 eV.", "For light polarised in the direction in which the crystal conducts best, the ε₂ of the transitions between bands is already over 1 at 0.3 eV, the lowest energy that is looked at, so no onset is given. A clear window, in which it stays under 1 just above the plasmon, is looked for only where the plasmon lies under 5 eV.", "At 633 nm, depending on the polarisation, the reflectance runs from 67 to 73%, a contrast of 5 points by the unrounded values.", "The absorption of a small sphere of it in water has no strong, clear peak between 0.5 and 5 eV, but rises to 187 μm² per μm³ by 5 eV. The sphere's plasmon needs ε₁ near −3.5 and a small ε₂.", "From 0.44 eV to 1.41 eV, ε₁ is negative for one polarisation and positive for another. But to count as hyperbolic it has to be larger in size than ε₂ in both, and no such range is 0.05 eV wide. Within that stretch it comes nearest at 0.60 eV, where ε is −30 + 51i along b and 24 + 41i at 39° from a."]}, "run_times": {"this_property": ["r²SCAN single point with independent-particle optics (12 atoms, 200 k-points, 100-point k-mesh for the optics, 161 bands, k·p interpolation between the k-points): 35 s on 16 vCPUs (AMD EPYC)."]}}